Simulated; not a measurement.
{"formula": "FeNi2Pt8", "space_group": "C2/m", "property": "relaxed structure and formation energy", "method": {"name": "r²SCAN", "program": "our DFT code", "known_error": "On magnetic metals in our tests, it missed measured formation enthalpies by 0.08 eV per atom and volumes by 2% on average. Its competing phases and elements may have used any of our builds. Put on one zero, their energies agreed within 0.13 meV per atom in nine of ten, but about one magnetic run in fifty ended in another state."}, "notes": ["A learned potential took the relaxation's first steps, and DFT finished it. No distortion of lower symmetry was looked for, except any that an order of spins or orbitals brings, so the crystal may be unstable against one.", "The values with spin–orbit coupling rest on a further run, with no atom moved and the spins started along c. All the others leave it out. In our tests on six compounds, our DFT code and VASP differed by 0.01 eV per atom on average in the coupling's effect on the formation energy.", "The hull is built from a list of measured and predicted phases of these elements, in the same method. Most of those were relaxed by a learned potential and then loosely by DFT, which in a few left the potential's cell as it was.", "In our tests the cohesive energies of 22 transition metals missed by 0.4 eV per atom on average, and a compound carries its elements' errors in proportion.", "The states at the Fermi level are averaged over about 0.1 eV.", "A label such as Pt1 counts that element's sites, in the structure's order.", "The formation energy is relative to ferromagnetic bcc Fe, ferromagnetic fcc Ni and fcc Pt.", "Our list of phases has no other structure of this formula, so none was compared.", "r²SCAN puts the magnetic metals Cr, Fe and Co too low in energy beside many of their compounds, so one that has been made can seem unstable, most of all where that element is among its competing phases. In our tests, the formation energies of CoSb, Co₂P, Zr₂Co, HfCo₂, FeGe, FeSi and Cr₃Si lay about 0.1 to 0.2 eV per atom above measured ones, but those of Pt's alloys with Cr or Fe (CrPt₃, FePt, FePt₃ and Fe₃Pt) lay about as far below.", "r²SCAN can give a metal moments that are too large, or that the real one lacks, and can choose the wrong order."], "structure": {"cell": {"a": 13.801, "b": 3.894, "c": 6.12, "beta": 106.28}, "sites": [["Fe", "2a", 0, 0, 0], ["Ni", "4i", 0.2757, 0, 0.3656], ["Pt", "4i", 0.0982, 0, 0.4511], ["Pt", "4i", 0.1807, 0, 0.9186], ["Pt", "4i", 0.3606, 0, 0.8091], ["Pt", "4i", 0.4538, 0, 0.2716]], "relaxed_in": "r²SCAN", "before_relaxation": {"source": "a calculated one from the Alexandria database", "space_group": "C2/m", "cell": {"a": 13.96, "b": 3.905, "c": 6.164, "beta": 105.97}, "sites": [["Fe", "2a", 0, 0, 0], ["Ni", "4i", 0.275, 0, 0.3676], ["Pt", "4i", 0.097, 0, 0.4502], ["Pt", "4i", 0.1812, 0, 0.9148], ["Pt", "4i", 0.362, 0, 0.8122], ["Pt", "4i", 0.4539, 0, 0.2706]]}}, "values": {"formation_energy_eV_per_atom": -0.153, "energy_above_hull_meV_per_atom": 38, "cohesive_energy_eV_per_atom": 5.55, "band_gap_eV": 0.0, "states_at_fermi_level_per_eV_per_atom": 0.84, "unenhanced_sommerfeld_coefficient_mJ_per_K2_per_mol_of_atoms": 1.98, "density_g_per_cm3": 18.24, "volume_Å3_per_atom": 14.35, "magnetic_order": "ferromagnetic", "kind_of_order_is_decided_in_this_method": true, "net_moment_μB_per_formula_unit": 8.02, "formation_energy_with_spin_orbit_eV_per_atom": -0.14, "band_gap_with_spin_orbit_eV": 0.0, "states_at_fermi_level_with_spin_orbit_per_eV_per_atom": 0.89, "dimensions_of_bonding": 3, "is_polar": false, "nearest_neighbours_Å": {"Ni–Pt": 2.64, "Fe–Pt": 2.68}, "neighbours": {"Fe": "12 Pt at 2.68 to 2.76 Å [cuboctahedron]", "Ni": "10 Pt at 2.64 to 2.79 Å and 2 Ni at 2.77 Å [cuboctahedron]", "Pt1": "3 Ni at 2.64 Å, 8 Pt at 2.68 to 2.94 Å and 1 Fe at 2.71 Å [cuboctahedron]", "Pt2": "1 Fe at 2.68 Å, 3 Ni (1 at 2.68 and 2 at 2.79 Å) and 8 Pt at 2.71 to 2.77 Å [cuboctahedron]", "Pt3": "3 Ni (1 at 2.64 and 2 at 2.71 Å), 7 Pt at 2.68 to 2.76 Å and 2 Fe at 2.76 Å [cuboctahedron]", "Pt4": "1 Ni at 2.68 Å, 9 Pt at 2.72 to 2.81 Å and 2 Fe at 2.75 Å [cuboctahedron]"}, "shortest_distances_of_other_pairs_Å": {"Fe–Ni": 3.84, "Fe–Fe": 3.89}, "lowest_mixture_of_other_formulas": [{"formula": "FeNi2Pt6", "space_group": "Fmmm", "share_of_atoms": 0.545, "formation_energy_eV_per_atom": -0.224, "structure_is_by_analogy": true}, {"formula": "FePt8", "space_group": "I4/mmm", "share_of_atoms": 0.273, "formation_energy_eV_per_atom": -0.168, "structure_is_from": "Alexandria"}, {"formula": "NiPt2", "space_group": "I4/mmm", "share_of_atoms": 0.182, "formation_energy_eV_per_atom": -0.125, "structure_is_from": "Alexandria"}], "energy_above_that_mixture_meV_per_atom": 38}, "run_times": {"relaxation_and_ground_state": ["The learned potential PET-OMat, first guess at the structure, which DFT may not use (11 atoms): 9 s on 4 vCPUs (AMD EPYC).", "Our DFT code, r²SCAN single point, 2 runs (11 atoms): 24 s (336 k-points, light settings) and 25 s (72 k-points, spin-polarised) on 4 vCPUs (AMD EPYC).", "Our DFT code, r²SCAN single point, 13 runs (spin-polarised): from 13 s (11 atoms, 336 k-points, light settings) to 1.8 min (44 atoms, 90 k-points, light settings) on 16 vCPUs (AMD EPYC), summing to 9.7 min.", "Our DFT code, r²SCAN relaxation, 2 runs (spin-polarised): 38 s (11 atoms, 240 k-points, 5 steps) and 56 s (22 atoms, 120 k-points, 4 steps) on 16 vCPUs (AMD EPYC).", "Our DFT code, r²SCAN single point with band energies (11 atoms, 600 k-points, bands at 404 k-points, spin-polarised): 52 s on 16 vCPUs (AMD EPYC).", "Our DFT code, r²SCAN single point with density of states (11 atoms, 135 k-points, 1,080-point k-mesh for the density of states, spin-polarised): 18 s on 16 vCPUs (AMD EPYC).", "Our DFT code, r²SCAN+SOC single point with density of states (11 atoms, 135 k-points, 1,080-point k-mesh for the density of states): 83 s on 16 vCPUs (AMD EPYC).", "Together these used 3.7 vCPU-hours."]}}